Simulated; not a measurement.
{"property": "core-level binding energies and their shifts (XPS)", "surface": "amorphous SiO₂ with 4.1 OH per nm²", "species": "What this step leaves on the surface.", "step": "Later ligand exchange, on amorphous SiO₂ with 4.1 OH per nm²: first Si(OEt)₄ binds at O–H and loses OEt as EtOH; then the grafted group loses OEt as EtOH to another O–H; and in this step the grafted group loses OEt as EtOH to another O–H", "equation": "O–H* + (O)₂Si(OEt)₂* → (O)₃Si(OEt)* + EtOH", "notation": "A star marks what is bound to the surface. The atoms before a grafted atom count the surface's hydrogens that its ligands have taken, and it may be bonded to more. OEt is ethoxo.", "molecules": ["Si(OEt)₄, tetraethoxysilane (TEOS)", "EtOH, ethanol"], "series": ["Core levels after a step on several surfaces: first Si(OEt)₄ binds at X–H and loses OEt as EtOH; then the grafted group loses OEt as EtOH to another X–H; and in this step the grafted group loses OEt as EtOH to another X–H, changing the surface", "Core levels after a step on amorphous SiO₂ with 4.1 OH per nm²: first SiL₄ binds at O–H and loses L as HL; then the grafted group loses L as HL to another O–H; and in this step the grafted group loses L as HL to another O–H, changing the ligand L", "Core levels after a step on amorphous SiO₂ with 4.1 OH per nm²: Si(OEt)₄ loses one OEt after another, the first as it arrives from the gas, changing the number of ligands already lost"], "slab": "The slab was cut from a glass that the learned potential PET-MAD-S 1.6 quenched from the melt, and that r²SCAN+rVV10 relaxed to zero stress. Its lower part is held, and the cut bonds there are capped with H or OH. That potential chose which silanols to condense, and annealed the top, and r²SCAN+rVV10 then chose among several forms. Here its cell has 61 O, 30 Si, 14 H and 2 C in all, on 1.45 nm², which makes 0.69 of the added species per nm². This is one patch of 1.5 nm² of one glass, whose sites differ from each other and from other patches'. It has strained small rings, and hollows about 5 Å deep. The clean face is metastable, as a rearranged form of a slab of 101 atoms lies about 1.6 eV lower in r²SCAN+rVV10.", "definition": "A binding energy is the energy that takes one electron out of that atom's core shell, with the other electrons relaxed and the nuclei held, as in the main line of an X-ray photoelectron spectrum (XPS). It counts from the clean face's vacuum level, with the substrate's own lines held where they are on the clean face, as spectra are aligned in practice. A measured spectrum counts from the sample's Fermi level, and so lies several eV lower, so it's the distances between the lines here, the substrate's included, that compare with one. A shift is this line less the other, so that a positive one is a higher binding energy. Its initial-state part is the change in the depth of the shell's Kohn–Sham level without a hole, and its final-state part is the rest, which is negative where the hole is better screened. Satellites, multiplets and vibrations are left out.", "method": "Plane-wave PAW DFT in VASP 6.6.1, in r²SCAN, HSE06 and PBEsol, all on that one structure, with a cutoff of 450 eV, real-space projectors, Gaussian smearing of 0.05 eV, the Γ point, and the Coulomb kernel cut off across the vacuum. The PAW files are O, Si_GW, H and C. Each energy is the difference of two self-consistent total energies, with and without the hole (ΔSCF). The hole is spherical and has no spin, and the rest of the core is frozen. The runs have no spin. The electron leaves the slab. Our own classical correction turns the thin slab, with a hole in every cell, into a thick solid with one hole. It treats the hole as a charge in a layered dielectric (after Komsa and Pasquarello, Phys. Rev. Lett. 110, 095505, 2013), whose permittivity is the slab's own answer to a field in r²SCAN. With a hole the bands' fillings are held, with few or no empty bands, so VASP's warnings of too few bands and of their order are expected. The energy is minimised until a step gains under 3 meV, or for at most 16 steps (twice, if those still gain over 30), in PBEsol from the ground state's orbitals, and then in each other functional from the last one's. That aims at the state which grows out of the ground state, though where the hole pulls an empty level down, electrons can drift into it. Charges are Bader's, from critic2, and count the hole's own. They're only a rough guide to a shift, since a hole makes its atom's basin swell, and the border between two atoms of one element moves easily. So a species' gain of Bader electrons overstates what the hole draws from the slab, most of all where its atom is bonded to the surface. A bond here is a distance within about 0.4 Å of the sum of two covalent radii. For H that is 0.3 Å, so a line's fragment may be named without an H that bridges to the surface.", "scale": "The calculation gives only differences, so each functional is made to match one measured line of each element, which no shift depends on: Si 2p3/2 at 107.1 eV in SiH4 gas (our estimate from the 107.3 eV that Ozaki et al., 2016 give for Si 2p, which we take for the doublet's centre); O 1s at 539.9 eV in H2O gas (as given by Ozaki et al., 2016); C 1s at 290.84 eV in CH4 gas (as given by Wang and Chong, 2025).", "known_errors": "Our lab check was on OH, water and small molecules on oxides, half of them on TiO₂. r²SCAN missed 14 measured shifts between two lines of one element in one sample by 0.30 eV on average, or 11% of their mean size (HSE06 by 0.31 eV and PBEsol by 0.29 eV), and by 1.1 at most, and had the right sign in 14 of the 14 of 0.2 eV or more. It missed 4 distances between lines of unlike elements by 0.34 eV on average, or 0.16% (HSE06 by 0.26 eV and PBEsol by 0.53 eV), and by 0.5 at most. That met our own marks. It had no case like this one, with such a species on this sort of substrate, so these values' errors may be larger. On the molecules by which we chose the PAW files, r²SCAN's shifts differed on average from those of all-electron PySCF, whose whole core relaxes, by 0.18 eV for Si (7%; 6 molecules; 0.11 eV in the final-state part alone), 0.03 eV for O (2%; 8 molecules; 0.05 eV in the final-state part alone) and 0.05 eV for C (1%; 10 molecules; 0.03 eV in the final-state part alone). In tests on a few insulators and semiconductors, a line moved by 0.03 eV on average and 0.16 at most with the holes twice as far apart, at the same coverage (21 holes, in PBEsol); by 0.03 eV on average and 0.10 at most with a thicker slab (9 holes, in PBEsol); by 0.01 eV on average and 0.08 at most with a finer k-mesh (15 holes, in PBEsol); by 0.03 eV on average and 0.13 at most with a cutoff of 600 eV and exact projectors (9 holes, in r²SCAN). Between our thin slabs of one compound, the distance of the substrate's own lines from each other varies by up to about 0.4 eV (0.7 in SrTiO₃). No shift of a surface species from a free molecule was checked against measurements, and such a one also has the error of the face's vacuum level. The lines are for this coverage, and include the field of the species in the other cells. In three PBEsol tests outside metals, a quarter of the coverage moved a line by 0.14 to 0.37 eV, or 14 to 27% of the species' change to the vacuum level. A line also depends on its structure: bonds 0.02 Å shorter moved one molecule's Hf 4f by 0.22 eV.", "substrate": {"about": "Its own lines are of a hole on one atom near the clean slab's middle, which is only 5 Å under its outermost atoms, moved by their initial-state shifts to the mean of that element's atoms there.", "binding_energy_eV": {"Si 2p3/2": {"r²SCAN": 108.86, "HSE06": 108.91, "PBEsol": 108.59}, "O 1s": {"r²SCAN": 538.2, "HSE06": 538.17, "PBEsol": 538.16}}, "standard_deviation_of_those_atoms'_levels_in_r²SCAN_eV": {"Si": 0.18, "O": 0.16}, "electronic_permittivity_in_the_slab's_middle_in_r²SCAN": 2.3, "change_of_the_vacuum_level_from_the_clean_face's_in_r²SCAN_eV": -0.1}, "lines": [{"line": "Si 2p3/2", "atom": "Si1", "which_is": "Si in C2H5OSi, bonded to O, and to 3 O of the surface", "atoms_like_it_with_itself": 1, "bond_lengths_ang": {"O": [1.6], "surface O": [1.64, 1.65, 1.67]}, "height_over_the_clean_face's_outermost_heavy_atom_ang": -0.3, "binding_energy_eV": {"r²SCAN": 108.78, "HSE06": 108.84, "PBEsol": 108.54}, "shifts": [{"from": "the substrate's own line", "eV": {"r²SCAN": -0.08, "HSE06": -0.07, "PBEsol": -0.05}, "initial-state_part_in_r²SCAN_eV": -0.19, "final-state_part_in_r²SCAN_eV": 0.11}, {"from": "free Si(OEt)4's Si bonded to 4 O", "eV": {"r²SCAN": 1.28, "HSE06": 1.29, "PBEsol": 1.18}, "initial-state_part_in_r²SCAN_eV": 1.83, "final-state_part_in_r²SCAN_eV": -0.55}], "in_r²SCAN": {"bader_charge_without_and_with_the_hole_e": [3.21, 3.42], "species'_gain_of_bader_electrons_with_the_hole": 0.56, "correction_for_the_hole's_images_already_included_eV": 2.36}}, {"line": "O 1s", "atom": "O2", "which_is": "O in C2H5OSi, bonded to C and Si", "atoms_like_it_with_itself": 1, "bond_lengths_ang": {"C": [1.44], "Si": [1.6]}, "height_over_the_clean_face's_outermost_heavy_atom_ang": 1.2, "binding_energy_eV": {"r²SCAN": 537.81, "HSE06": 537.81, "PBEsol": 537.87}, "shifts": [{"from": "the substrate's own line", "eV": {"r²SCAN": -0.39, "HSE06": -0.36, "PBEsol": -0.29}, "initial-state_part_in_r²SCAN_eV": -0.53, "final-state_part_in_r²SCAN_eV": 0.14}, {"from": "free Si(OEt)4's O bonded to C and Si", "eV": {"r²SCAN": 0.25, "HSE06": 0.26, "PBEsol": 0.21}, "initial-state_part_in_r²SCAN_eV": 0.77, "final-state_part_in_r²SCAN_eV": -0.52}], "in_r²SCAN": {"bader_charge_without_and_with_the_hole_e": [-1.4, -0.78], "species'_gain_of_bader_electrons_with_the_hole": 0.16, "correction_for_the_hole's_images_already_included_eV": 2.51}}, {"line": "C 1s", "atom": "C3", "which_is": "C in C2H5OSi, bonded to 2 H, O and C", "atoms_like_it_with_itself": 1, "bond_lengths_ang": {"H": [1.09, 1.09], "O": [1.44], "C": [1.51]}, "height_over_the_clean_face's_outermost_heavy_atom_ang": 2.1, "binding_energy_eV": {"r²SCAN": 292.0, "HSE06": 292.06, "PBEsol": 291.95}, "shifts": [{"from": "free Si(OEt)4's C bonded to 2 H, O and C", "eV": {"r²SCAN": 0.0, "HSE06": 0.02, "PBEsol": -0.04}, "initial-state_part_in_r²SCAN_eV": 0.48, "final-state_part_in_r²SCAN_eV": -0.48}], "in_r²SCAN": {"bader_charge_without_and_with_the_hole_e": [0.58, -0.55], "species'_gain_of_bader_electrons_with_the_hole": 0.1, "correction_for_the_hole's_images_already_included_eV": 2.59}}, {"line": "C 1s", "atom": "C4", "which_is": "C in C2H5OSi, bonded to 3 H and C", "atoms_like_it_with_itself": 1, "bond_lengths_ang": {"H": [1.09, 1.09, 1.09], "C": [1.51]}, "height_over_the_clean_face's_outermost_heavy_atom_ang": 3.0, "binding_energy_eV": {"r²SCAN": 290.33, "HSE06": 290.34, "PBEsol": 290.31}, "shifts": [{"from": "free Si(OEt)4's C bonded to 3 H and C", "eV": {"r²SCAN": -0.1, "HSE06": -0.1, "PBEsol": -0.13}, "initial-state_part_in_r²SCAN_eV": 0.26, "final-state_part_in_r²SCAN_eV": -0.36}], "in_r²SCAN": {"bader_charge_without_and_with_the_hole_e": [-0.01, -1.08], "species'_gain_of_bader_electrons_with_the_hole": 0.07, "correction_for_the_hole's_images_already_included_eV": 2.68}}, {"line": "O 1s", "atom": "O5", "which_is": "surface O bonded to Si, and to Si of the species", "atoms_like_it_with_itself": 3, "bond_lengths_ang": {"Si": [1.65], "species Si": [1.65]}, "height_over_the_clean_face's_outermost_heavy_atom_ang": -0.5, "binding_energy_eV": {"r²SCAN": 538.18, "HSE06": 538.18, "PBEsol": 538.17}, "shifts": [{"from": "the substrate's own line", "eV": {"r²SCAN": -0.02, "HSE06": 0.01, "PBEsol": 0.0}, "initial-state_part_in_r²SCAN_eV": -0.07, "final-state_part_in_r²SCAN_eV": 0.05}], "in_r²SCAN": {"bader_charge_without_and_with_the_hole_e": [-1.6, -0.89], "range_of_the_like_atoms'_initial-state_shifts_from_this_one_eV": [-0.03, 0.03], "correction_for_the_hole's_images_already_included_eV": 2.31}}], "agreement_of_the_functionals": {"shifts_whose_sign_they_agree_on": 3, "shifts_whose_sign_they_disagree_on": 0, "other_shifts_within_0.1_eV_of_zero_in_one_or_more": 4, "their_mean_span": "0.06 eV, or 20% of the shifts' mean size"}, "clean_face's_top_atoms'_binding_energies_in_r²SCAN_eV": ["O bonded to H and Si, 0.0 Å deep: 537.80", "O bonded to H and Si, 0.4 Å deep: 538.92", "Si bonded to 4 O, 1.7 Å deep: 108.88", "O bonded to 2 Si, 2.8 Å deep: 538.15"], "structure": {"about": "In Å, with z along the outward normal. The atoms with lines are numbered, and the rest of the species and the slab's nearest atoms follow.", "cell_ang": [[12.048, 0.0, 0.0], [-0.184, 12.041, 0.0], [0.0, 0.0, 24.0]], "atoms": ["Si1 0.00 0.00 0.00", "O2 -0.45 0.25 1.52", "C3 -1.02 -0.71 2.43", "C4 -1.99 -0.01 3.33", "O5 0.39 -1.59 -0.18", "H -2.81 0.42 2.75", "H -2.42 -0.72 4.05", "H -1.50 0.79 3.89", "H -0.19 -1.15 3.00", "H -1.51 -1.51 1.87", "O 1.14 1.14 -0.31", "Si -0.24 -2.55 -1.36", "O -1.19 0.40 -1.09", "O 0.20 -1.70 -2.63", "O -1.84 -2.54 -1.09", "O -3.43 -0.78 0.23", "H -3.40 0.19 0.16", "Si 0.87 2.57 -1.05", "O 0.23 -4.11 -1.67", "Si -1.87 1.87 -1.35", "O -0.70 2.94 -0.95", "Si -3.24 -1.68 -1.08", "O -3.13 1.94 -0.32"]}, "run_times": ["the ground state of a slab in VASP, in PBEsol and then r²SCAN and then HSE06, with its answer to a field (107 atoms): 1,224 s on 16 vCPUs (AMD EPYC).", "a core hole of a slab in VASP, in PBEsol and then r²SCAN and then HSE06, 5 runs (107 atoms): 512 to 624 s each on 16 vCPUs (AMD EPYC, Intel Xeon)."]}